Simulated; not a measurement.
{"formula": "Ba3P2S8", "space_group": "P-3m1", "property": "orbital make-up of the electronic states", "method": {"name": "r²SCAN+rVV10, with Löwdin's projections of the states", "program": "our DFT code", "known_error": "In our tests on 61 crystals, our DFT code and VASP agreed within 0.05 eV on a centre and 1 point on a share nine times in ten, but another choice of orbitals often changes a share by 10 to 60% of itself, and typically moves a centre by 0.1 eV, or by 0.3 for an early metal's d and 0.7 for a metal's p."}, "notes": ["Our DFT code projects the states on free atoms' orbitals, made orthogonal by Löwdin's method, and our own script averages over energy, so counts and shares are approximate.", "A shell's centre is the mean energy of the middle 80% of its filled states, over all its element's atoms, and its marks are the means around their 10% and 90% points. Its count includes its share of the bonds, so a formally empty shell has one too.", "Energies are from the valence-band top, and states are counted down to −17 eV. A shell may have gaps between its marks, so its centre is a mean and needn't be a level. Weight in a distant band can pull a mark far out, and the centre too.", "The shares of the highest filled and the lowest empty state are means over any states that are degenerate with them. Those within 0.3 eV can differ, since a flatter band nearby can outweigh that state.", "The empty d shell of Ba is projected on for the shares, and not for the counts.", "The d shell of Ba is wide enough to take in part of the neighbours' states, so its weight in the filled states can be too high.", "These states are calculated without spin–orbit coupling, which would split Ba 5p.", "The remaining notes are on the crystal's structure and ground state.", "The gap in r²SCAN+rVV10 is typically 20 to 30% too narrow, by our tests."], "caution": "Some of these results are doubtful; see the notes after them.", "values": {"filled_shells": {"Ba 5p": {"electrons_per_atom": 6.0, "centre_eV": -12.24, "lower_mark_eV": -13.0, "upper_mark_eV": -11.8}, "P 3p": {"electrons_per_atom": 2.8, "centre_eV": null, "lower_mark_eV": null, "upper_mark_eV": -4.4}, "S 3p": {"electrons_per_atom": 4.9, "centre_eV": -2.17, "lower_mark_eV": -5.7, "upper_mark_eV": -0.6}}, "shares_within_0.3_eV_of_the_valence_band_top_percent": {"S 3p": 96, "Ba 5d": 3, "the rest": 1}, "shares_within_0.3_eV_of_the_conduction_band_bottom_percent": {"S 3p": 40, "Ba 5d": 10, "P 3p": 3, "the rest": 47}, "shares_of_the_highest_filled_state_percent": {"S 3p": 99, "the rest": 1}, "shares_of_the_lowest_empty_state_percent": {"S 3p": 43, "Ba 5d": 6, "the rest": 51}}, "structure": {"cell": {"a": 6.624, "c": 8.668}, "sites": [["Ba", "1a", 0, 0, 0], ["Ba", "2d", "1/3", "2/3", 0.3688], ["P", "2d", "1/3", "2/3", 0.7828], ["S", "2d", "1/3", "2/3", 0.0149], ["S", "6i", 0.1689, 0.8311, 0.692]], "relaxed_in": "r²SCAN+rVV10", "starting_structure": "a calculated one from the Materials Project"}, "ground_state": {"method": "r²SCAN+rVV10", "program": "our DFT code", "energy_above_hull_meV_per_atom": 0, "magnetic_order": "none"}, "notes_on_the_results": {"notes": ["Part of P 3p lies far down, among the s bands, which pull its lower mark down to −13.0 eV, and can pull its centre too, which comes out at −7.76 eV, so neither is given as a value.", "The highest energy at which Ba 5p holds most of the states is −11.52 eV, and the next band begins 3.00 eV above that.", "The rest of the states lies in shells that aren't named, such as most elements' outer s, or in no orbital, as between the atoms. At the conduction-band bottom it is so large that the named shells are a poor description. Most metals' empty p shells aren't projected on, so their neighbours' counts and shares take in part of that weight."]}, "run_times": {"this_property": ["Our DFT code, r²SCAN+rVV10 single point with density of states, 2 runs (13 atoms, 75 k-points, 700-point k-mesh for the density of states): 10 to 18 s each on 16 vCPUs (AMD EPYC).", "Of these, the runs added for the analysis of the shells used 2.7 vCPU-minutes.", "Of these, the runs added for the analysis of the band edges used 4.8 vCPU-minutes."]}}